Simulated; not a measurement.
{"formula": "Zn3InAlO6", "space_group": "R3m", "property": "band gap", "method": {"name": "HSE06, without phonons or spin–orbit coupling, but for the values that name the coupling", "program": "dft", "known_error": "In our tests on 31 oxides and halides of Zn, Cd, Ga, In, Ge, Sn or Sb, HSE06's gap was nearly always narrower than the measured one, by 0.55 eV on average."}, "notes": ["Coordinates of k are in the reciprocal axes of the conventional cell."], "values": {"band_gap_eV": 3.11, "gap_type": "direct", "valence_top_at": "Γ", "conduction_bottom_at": "Γ", "least_direct_gap_eV": 3.11, "band_gap_with_spin_orbit_eV": 3.09}, "structure": {"cell": {"a": 3.249, "c": 41.285}, "sites": [["Zn", "3a", 0, 0, 0], ["Zn", "3a", 0, 0, 0.1222], ["Zn", "3a", 0, 0, 0.5184], ["In", "3a", 0, 0, 0.2592], ["Al", "3a", 0, 0, 0.3944], ["O", "3a", 0, 0, 0.0612], ["O", "3a", 0, 0, 0.1698], ["O", "3a", 0, 0, 0.349], ["O", "3a", 0, 0, 0.44], ["O", "3a", 0, 0, 0.5659], ["O", "3a", 0, 0, 0.9527]], "relaxed_in": "r²SCAN", "starting_structure": "a calculated one, made by putting other elements into a structure from the Materials Project or the Crystallography Open Database and relaxing it with the learned potential PET-OMat"}, "ground_state": {"method": "r²SCAN", "program": "dft", "energy_above_hull_meV_per_atom": 33, "band_gap_eV": 1.87, "magnetic_order": "none"}, "notes_on_the_results": {"notes": ["The valence bands are as high at the zone-boundary point k = (0, 0, 1.5), to within 0.01 eV.", "The gap with spin–orbit coupling is HSE06's, less the 0.02 eV that the coupling takes from the gap in r²SCAN on this structure."]}, "run_times": {"this_property": ["HSE06 single point with band energies (11 atoms, 100 k-points, bands at 1 k-point): 6.8 min on 16 vCPUs (AMD EPYC).", "r²SCAN+SOC single point with band energies (11 atoms, 100 k-points, with a search for the band edges over many further k-points): 43 s on 16 vCPUs (Intel Xeon).", "Together these used 2.0 vCPU-hours.", "Of these, the runs added for a study of the band edges with spin–orbit coupling (methods run: r²SCAN+SOC) used 11 vCPU-minutes.", "A calculation may also rest on runs that weren't added for it."]}}